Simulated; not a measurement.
{"material": "monolayer WSi₂N₄ on Nb(100)", "family": "contacts to monolayer semiconductors", "design": {"channel": "WSi2N4", "contact": "Nb", "face": "(100)"}, "system": "monolayer WSi₂N₄ on Nb(100)", "channel": "WSi₂N₄", "contact": "Nb", "contact_structure": "bcc", "contact_face": "(100)", "method": "One unstrained sheet on a slab of the contact, relaxed in r²SCAN+rVV10 by our DFT code, with 0.1 eV of Gaussian smearing, from a structure that the learned potential PET-MAD had chosen and relaxed. The free sheet's HSE06 band edges, with spin–orbit shifts from r²SCAN in VASP, are placed by the electrostatic potential at the sheet's innermost atoms. The values are the cells' weighted mean.", "check_against_measurements": {"summary": "Against published spectra of 18 monolayers on clean conductors (such as those of Bruix et al.), hole barriers were 0.20 eV off (root mean square, and 0.64 at worst), and the change from one channel to another 0.13 eV off, while three monolayer transistors' electron barriers (Xing et al. and Liu et al.) were 0.16 to 0.63 eV under the calculated ones. The change from one contact to another is much less sure: in those spectra it was 0.23 eV off, no better than predicting no change (0.20), and in devices, mostly of thicker flakes that were calculated as one sheet, it was 0.34 eV off against 0.42, a gain that rests on one laboratory's series, with only 5 of 14 large calculated changes measured at half their size or more. One more measured contact gave no result, as its relaxation didn't settle. A later comparison, with one spectrum each of MoSSe, WSSe, PtTe₂, phosphorene, arsenene and PbI₂ (such as that of Sakano et al.), was worse: their hole barriers were 0.38 eV off (0.73 for phosphorene), and a change of channel 0.41 eV, against 0.73 for predicting none. Beyond those, only the dichalcogenides of Mo and W, PtSe₂, InSe and GaSe were compared. The other properties, the metallic compounds and most of the other contacts weren't.", "properties": {"electron barrier": {"bar": "missed, with an error of 0.23 eV in a change of contact in spectra, against 0.20 for predicting no change, though it met the bar in devices and, over all the spectra, for a change of channel", "least_change_taken_as_resolved": "0.45 eV"}, "hole barrier": {"bar": "missed, with an error of 0.23 eV in a change of contact in spectra, against 0.20 for predicting no change, though it met the bar in devices and, over all the spectra, for a change of channel", "least_change_taken_as_resolved": "0.45 eV"}}, "failed": {"a barrier's change between two contacts, against spectra": "an error in a change of 0.23 eV, against a bar of 0.40 and 0.20 for predicting no change, though it beat that against devices"}}, "limits": "This is an ideal, clean and static contact to an undoped sheet, unlike a metal that is evaporated straight onto one. The free sheet's edges are moved rigidly, which leaves out the contact's screening of the gap and the mixing of their states. Barriers read from transistors can be far lower. Only pure Fe, Co and Ni have spin, and no charge density wave is looked for, though a contact's free top layer can relax into one. The sheet can shift one thin slab's work function by up to about 0.3 eV.", "caution": "Some of these results are doubtful; see the notes after them.", "definitions": "The electron barrier is the sheet's conduction edge less the Fermi level, and the hole barrier the Fermi level less its valence edge. The spacing is between the two facing planes of atoms. The work of separation parts the two without letting either relax.", "free_sheet": {"structure": "MoSi₂N₄ type (α₁)", "lattice_A": [2.892, 2.892], "ionisation_energy_eV": 5.548, "electron_affinity_eV": 2.854}, "values": {"electron_barrier_eV": 0.806, "hole_barrier_eV": 1.888, "work_function_of_slab_underside_eV": 3.646, "vacuum_level_change_on_adding_sheet_eV": 0.028, "rigid_work_of_separation_J_per_m2": 1.462, "spacing_between_outer_planes_A": 2.632}, "cells": [{"contact_thickness": "5 planes", "contact_strains": [0.0198, -0.0187], "area_A2": 108.64, "weight": 0.5, "values": {"electron_barrier_eV": 0.823, "hole_barrier_eV": 1.871, "work_function_of_slab_underside_eV": 3.641, "vacuum_level_change_on_adding_sheet_eV": 0.05, "rigid_work_of_separation_J_per_m2": 1.427, "spacing_between_outer_planes_A": 2.64}, "largest_force_eV_per_A": 0.027, "structure_from_learned_potential": {"cell_A": [[-2.892, 10.018, 0.0], [-10.121, -2.504, 0.0], [0.0, 0.0, 29.842]], "symbols": ["W", "N", "Si", "N", "N", "Si", "N", "W", "N", "Si", "N", "N", "Si", "N", "W", "N", "Si", "N", "N", "Si", "N", "W", "N", "Si", "N", "N", "Si", "N", "W", "N", "Si", "N", "N", "Si", "N", "W", "N", "Si", "N", "N", "Si", "N", "W", "N", "Si", "N", "N", "Si", "N", "W", "N", "Si", "N", "N", "Si", "N", "W", "N", "Si", "N", "N", "Si", "N", "W", "N", "Si", "N", "N", "Si", "N", "W", "N", "Si", "N", "N", "Si", "N", "W", "N", "Si", "N", "N", "Si", "N", "W", "N", "Si", "N", "N", "Si", "N", "W", "N", "Si", "N", "N", "Si", "N", "W", "N", "Si", "N", "N", "Si", "N", "Nb", "Nb", "Nb", "Nb", "Nb", "Nb", "Nb", "Nb", "Nb", "Nb", "Nb", "Nb", "Nb", "Nb", "Nb", "Nb", "Nb", "Nb", "Nb", "Nb", "Nb", "Nb", "Nb", "Nb", "Nb", "Nb", "Nb", "Nb", "Nb", "Nb", "Nb", "Nb", "Nb", "Nb", "Nb", "Nb", "Nb", "Nb", "Nb", "Nb", "Nb", "Nb", "Nb", "Nb", "Nb", "Nb", "Nb", "Nb", "Nb", "Nb"], "positions_A": [[-20.22, 5.776, 19.347], [-20.219, 7.449, 20.611], [-20.22, 7.449, 22.337], [-18.771, 6.615, 22.838], [-20.226, 7.445, 18.09], [-20.22, 7.461, 16.413], [-18.81, 6.617, 15.834], [-21.67, 8.281, 19.346], [-21.668, 9.954, 20.61], [-21.668, 9.953, 22.337], [-20.219, 9.12, 22.842], [-21.674, 9.948, 18.09], [-21.653, 9.959, 16.412], [-20.234, 9.116, 15.877], [-23.116, 10.787, 19.34], [-23.118, 12.459, 20.603], [-23.115, 12.457, 22.33], [-21.668, 11.625, 22.84], [-23.114, 12.453, 18.073], [-23.086, 12.456, 16.39], [-21.657, 11.609, 15.874], [-17.322, 5.778, 19.329], [-17.32, 7.448, 20.59], [-17.326, 7.446, 22.322], [-15.879, 6.611, 22.818], [-17.326, 7.442, 18.037], [-17.342, 7.425, 16.344], [-15.892, 6.585, 15.745], [-18.769, 8.283, 19.337], [-18.768, 9.953, 20.601], [-18.773, 9.951, 22.331], [-17.324, 9.116, 22.825], [-18.765, 9.955, 18.054], [-18.786, 9.94, 16.362], [-17.342, 9.095, 15.761], [-20.215, 10.788, 19.344], [-20.214, 12.458, 20.605], [-20.219, 12.457, 22.334], [-18.77, 11.622, 22.831], [-20.211, 12.461, 18.064], [-20.231, 12.457, 16.375], [-18.796, 11.611, 15.77], [-21.663, 13.291, 19.346], [-21.661, 14.963, 20.608], [-21.665, 14.962, 22.335], [-20.216, 14.128, 22.834], [-21.662, 14.962, 18.078], [-21.673, 14.971, 16.395], [-20.254, 14.125, 15.786], [-14.435, 5.78, 19.297], [-14.436, 7.446, 20.569], [-14.437, 7.444, 22.303], [-12.994, 6.609, 22.813], [-14.441, 7.456, 18.003], [-14.443, 7.457, 16.308], [-12.972, 6.644, 15.737], [-15.881, 8.282, 19.308], [-15.877, 9.951, 20.577], [-15.882, 9.948, 22.309], [-14.438, 9.112, 22.814], [-15.89, 9.952, 18.024], [-15.893, 9.952, 16.336], [-14.433, 9.146, 15.736], [-17.325, 10.786, 19.323], [-17.321, 12.458, 20.582], [-17.327, 12.454, 22.314], [-15.883, 11.617, 22.818], [-17.334, 12.449, 18.032], [-17.332, 12.436, 16.346], [-15.876, 11.623, 15.756], [-18.77, 13.291, 19.326], [-18.766, 14.964, 20.583], [-18.772, 14.959, 22.315], [-17.327, 14.124, 22.817], [-18.775, 14.95, 18.026], [-18.78, 14.933, 16.335], [-17.321, 14.1, 15.743], [-11.548, 5.78, 19.322], [-11.554, 7.448, 20.59], [-11.549, 7.447, 22.32], [-10.102, 6.616, 22.834], [-11.536, 7.448, 18.041], [-11.512, 7.447, 16.349], [-10.065, 6.597, 15.833], [-12.992, 8.285, 19.305], [-13.001, 9.949, 20.583], [-12.995, 9.949, 22.315], [-11.55, 9.118, 22.828], [-12.978, 9.957, 18.017], [-12.967, 9.956, 16.318], [-11.504, 9.114, 15.779], [-14.435, 10.789, 19.301], [-14.446, 12.454, 20.579], [-14.441, 12.453, 22.312], [-12.996, 11.619, 22.824], [-14.425, 12.467, 18.012], [-14.424, 12.464, 16.312], [-12.956, 11.635, 15.758], [-15.88, 13.294, 19.299], [-15.888, 14.96, 20.572], [-15.886, 14.958, 22.305], [-14.442, 14.123, 22.818], [-15.879, 14.972, 18.004], [-15.876, 14.971, 16.306], [-14.409, 14.152, 15.749], [-5.637, 8.414, 13.325], [-3.776, 5.627, 13.375], [-1.841, 2.693, 13.387], [0.001, -0.086, 13.348], [-8.369, 6.5, 13.346], [-6.459, 3.787, 13.3], [-4.618, 1.107, 13.295], [-11.154, 4.692, 13.298], [-9.305, 1.974, 13.289], [-7.376, -0.794, 13.351], [-3.322, 7.767, 11.842], [-11.572, 2.501, 11.853], [-9.698, -0.246, 11.86], [-10.712, 7.033, 11.863], [-6.056, 6.014, 11.867], [-4.182, 3.277, 11.862], [-2.315, 0.522, 11.844], [-8.82, 4.269, 11.838], [-6.942, 1.485, 11.845], [-5.046, -1.274, 11.869], [-11.134, 4.758, 10.145], [-9.254, 2.003, 10.145], [-7.374, -0.751, 10.145], [-8.386, 6.512, 10.145], [-3.759, 5.51, 10.145], [-1.88, 2.755, 10.145], [0.0, 0.0, 10.145], [-6.507, 3.757, 10.145], [-4.627, 1.002, 10.145], [-5.639, 8.265, 10.145], [-8.82, 4.258, 8.46], [-6.94, 1.503, 8.46], [-5.061, -1.252, 8.46], [-6.073, 6.011, 8.46], [-11.567, 2.504, 8.46], [-9.688, -0.25, 8.46], [-10.7, 7.012, 8.46], [-4.193, 3.256, 8.46], [-2.314, 0.501, 8.46], [-3.326, 7.764, 8.46], [-6.507, 3.757, 7.0], [-4.627, 1.002, 7.0], [-5.639, 8.265, 7.0], [-3.759, 5.51, 7.0], [-9.254, 2.003, 7.0], [-7.374, -0.751, 7.0], [-8.386, 6.512, 7.0], [-1.88, 2.755, 7.0], [0.0, 0.0, 7.0], [-11.134, 4.758, 7.0]]}, "structure_after_dft": {"cell_A": [[-2.892, 10.018, 0.0], [-10.121, -2.504, 0.0], [0.0, 0.0, 29.842]], "symbols": ["W", "N", "Si", "N", "N", "Si", "N", "W", "N", "Si", "N", "N", "Si", "N", "W", "N", "Si", "N", "N", "Si", "N", "W", "N", "Si", "N", "N", "Si", "N", "W", "N", "Si", "N", "N", "Si", "N", "W", "N", "Si", "N", "N", "Si", "N", "W", "N", "Si", "N", "N", "Si", "N", "W", "N", "Si", "N", "N", "Si", "N", "W", "N", "Si", "N", "N", "Si", "N", "W", "N", "Si", "N", "N", "Si", "N", "W", "N", "Si", "N", "N", "Si", "N", "W", "N", "Si", "N", "N", "Si", "N", "W", "N", "Si", "N", "N", "Si", "N", "W", "N", "Si", "N", "N", "Si", "N", "W", "N", "Si", "N", "N", "Si", "N", "Nb", "Nb", "Nb", "Nb", "Nb", "Nb", "Nb", "Nb", "Nb", "Nb", "Nb", "Nb", "Nb", "Nb", "Nb", "Nb", "Nb", "Nb", "Nb", "Nb", "Nb", "Nb", "Nb", "Nb", "Nb", "Nb", "Nb", "Nb", "Nb", "Nb", "Nb", "Nb", "Nb", "Nb", "Nb", "Nb", "Nb", "Nb", "Nb", "Nb", "Nb", "Nb", "Nb", "Nb", "Nb", "Nb", "Nb", "Nb", "Nb", "Nb"], "positions_A": [[-20.402, 6.004, 19.43], [-20.396, 7.675, 20.678], [-20.399, 7.674, 22.412], [-18.952, 6.84, 22.901], [-20.401, 7.674, 18.192], [-20.404, 7.679, 16.481], [-18.976, 6.843, 15.956], [-21.847, 8.506, 19.431], [-21.846, 10.18, 20.676], [-21.846, 10.18, 22.41], [-20.398, 9.346, 22.901], [-21.85, 10.175, 18.189], [-21.843, 10.187, 16.477], [-20.414, 9.344, 15.977], [-23.295, 11.014, 19.424], [-23.294, 12.684, 20.672], [-23.292, 12.685, 22.407], [-21.844, 11.851, 22.9], [-23.298, 12.68, 18.179], [-23.287, 12.695, 16.464], [-21.853, 11.847, 15.98], [-17.502, 6.003, 19.418], [-17.501, 7.669, 20.668], [-17.505, 7.672, 22.401], [-16.064, 6.836, 22.907], [-17.494, 7.67, 18.158], [-17.489, 7.642, 16.446], [-16.101, 6.79, 15.835], [-18.947, 8.508, 19.424], [-18.95, 10.179, 20.669], [-18.951, 10.178, 22.406], [-17.505, 9.344, 22.892], [-18.944, 10.177, 18.162], [-18.963, 10.159, 16.442], [-17.516, 9.316, 15.88], [-20.397, 11.013, 19.423], [-20.396, 12.683, 20.672], [-20.397, 12.684, 22.408], [-18.95, 11.849, 22.893], [-20.392, 12.684, 18.167], [-20.413, 12.678, 16.447], [-18.968, 11.832, 15.896], [-21.844, 13.517, 19.425], [-21.841, 15.186, 20.675], [-21.844, 15.188, 22.41], [-20.396, 14.353, 22.897], [-21.84, 15.188, 18.182], [-21.855, 15.193, 16.468], [-20.423, 14.342, 15.906], [-14.615, 6.035, 19.403], [-14.616, 7.672, 20.697], [-14.616, 7.673, 22.424], [-13.167, 6.835, 22.905], [-14.615, 7.68, 18.218], [-14.647, 7.724, 15.214], [-13.114, 6.852, 15.8], [-16.034, 8.494, 19.415], [-16.057, 10.181, 20.661], [-16.059, 10.178, 22.395], [-14.617, 9.347, 22.906], [-16.066, 10.17, 18.15], [-16.061, 10.173, 16.437], [-14.624, 9.436, 15.838], [-17.506, 11.011, 19.416], [-17.502, 12.685, 20.66], [-17.504, 12.684, 22.396], [-16.061, 11.849, 22.89], [-17.52, 12.682, 18.159], [-17.511, 12.672, 16.45], [-16.071, 11.86, 15.929], [-18.95, 13.519, 19.418], [-18.949, 15.19, 20.662], [-18.951, 15.189, 22.397], [-17.506, 14.352, 22.888], [-18.95, 15.184, 18.143], [-18.947, 15.189, 16.428], [-17.496, 14.331, 15.873], [-11.73, 6.008, 19.416], [-11.73, 7.671, 20.671], [-11.726, 7.674, 22.404], [-10.277, 6.841, 22.9], [-11.736, 7.676, 18.17], [-11.739, 7.676, 16.453], [-10.268, 6.843, 15.974], [-13.198, 8.497, 19.419], [-13.181, 10.181, 20.667], [-13.173, 10.179, 22.4], [-11.726, 9.345, 22.897], [-13.173, 10.177, 18.156], [-13.169, 10.165, 16.44], [-11.705, 9.346, 15.941], [-14.618, 11.016, 19.405], [-14.623, 12.685, 20.658], [-14.617, 12.684, 22.396], [-13.172, 11.85, 22.894], [-14.605, 12.691, 18.137], [-14.607, 12.686, 16.407], [-13.139, 11.854, 15.897], [-16.062, 13.523, 19.397], [-16.064, 15.189, 20.655], [-16.062, 15.188, 22.39], [-14.617, 14.352, 22.89], [-16.062, 15.205, 18.125], [-16.063, 15.237, 16.402], [-14.599, 14.367, 15.873], [-5.747, 8.779, 13.356], [-3.937, 5.833, 13.408], [-1.788, 2.265, 13.389], [-0.12, -0.237, 13.275], [-8.239, 6.64, 13.218], [-6.329, 3.973, 13.174], [-4.474, 1.291, 13.343], [-11.296, 4.605, 13.175], [-9.418, 1.935, 13.168], [-7.411, -0.778, 13.127], [-3.363, 7.734, 11.7], [-11.63, 2.456, 11.787], [-9.691, -0.283, 11.753], [-10.671, 6.979, 11.743], [-6.079, 6.105, 11.74], [-4.149, 3.34, 11.806], [-2.32, 0.506, 11.539], [-8.823, 4.261, 11.752], [-6.952, 1.537, 11.77], [-5.084, -1.189, 11.756], [-11.134, 4.758, 10.046], [-9.254, 2.003, 10.046], [-7.374, -0.751, 10.046], [-8.386, 6.512, 10.046], [-3.759, 5.51, 10.046], [-1.88, 2.755, 10.046], [0.0, 0.0, 10.046], [-6.507, 3.757, 10.046], [-4.627, 1.002, 10.046], [-5.639, 8.265, 10.046], [-8.82, 4.258, 8.384], [-6.94, 1.503, 8.384], [-5.061, -1.252, 8.384], [-6.073, 6.011, 8.384], [-11.567, 2.504, 8.384], [-9.688, -0.25, 8.384], [-10.7, 7.012, 8.384], [-4.193, 3.256, 8.384], [-2.314, 0.501, 8.384], [-3.326, 7.764, 8.384], [-6.507, 3.757, 6.956], [-4.627, 1.002, 6.956], [-5.639, 8.265, 6.956], [-3.759, 5.51, 6.956], [-9.254, 2.003, 6.956], [-7.374, -0.751, 6.956], [-8.386, 6.512, 6.956], [-1.88, 2.755, 6.956], [0.0, 0.0, 6.956], [-11.134, 4.758, 6.956]]}}, {"contact_thickness": "6 planes", "contact_strains": [0.0198, -0.0187], "area_A2": 108.64, "weight": 0.5, "values": {"electron_barrier_eV": 0.788, "hole_barrier_eV": 1.906, "work_function_of_slab_underside_eV": 3.651, "vacuum_level_change_on_adding_sheet_eV": 0.006, "rigid_work_of_separation_J_per_m2": 1.496, "spacing_between_outer_planes_A": 2.623}, "largest_force_eV_per_A": 0.025, "structure_from_learned_potential": {"cell_A": [[-2.892, 10.018, 0.0], [-10.121, -2.504, 0.0], [0.0, 0.0, 31.47]], "symbols": ["W", "N", "Si", "N", "N", "Si", "N", "W", "N", "Si", "N", "N", "Si", "N", "W", "N", "Si", "N", "N", "Si", "N", "W", "N", "Si", "N", "N", "Si", "N", "W", "N", "Si", "N", "N", "Si", "N", "W", "N", "Si", "N", "N", "Si", "N", "W", "N", "Si", "N", "N", "Si", "N", "W", "N", "Si", "N", "N", "Si", "N", "W", "N", "Si", "N", "N", "Si", "N", "W", "N", "Si", "N", "N", "Si", "N", "W", "N", "Si", "N", "N", "Si", "N", "W", "N", "Si", "N", "N", "Si", "N", "W", "N", "Si", "N", "N", "Si", "N", "W", "N", "Si", "N", "N", "Si", "N", "W", "N", "Si", "N", "N", "Si", "N", "Nb", "Nb", "Nb", "Nb", "Nb", "Nb", "Nb", "Nb", "Nb", "Nb", "Nb", "Nb", "Nb", "Nb", "Nb", "Nb", "Nb", "Nb", "Nb", "Nb", "Nb", "Nb", "Nb", "Nb", "Nb", "Nb", "Nb", "Nb", "Nb", "Nb", "Nb", "Nb", "Nb", "Nb", "Nb", "Nb", "Nb", "Nb", "Nb", "Nb", "Nb", "Nb", "Nb", "Nb", "Nb", "Nb", "Nb", "Nb", "Nb", "Nb", "Nb", "Nb", "Nb", "Nb", "Nb", "Nb", "Nb", "Nb", "Nb", "Nb"], "positions_A": [[-17.419, 5.035, 20.949], [-17.419, 6.704, 22.215], [-17.422, 6.7, 23.948], [-15.977, 5.865, 24.448], [-17.423, 6.705, 19.652], [-17.437, 6.692, 17.954], [-15.972, 5.87, 17.372], [-18.864, 7.538, 20.958], [-18.861, 9.209, 22.22], [-18.867, 9.206, 23.952], [-17.421, 8.37, 24.451], [-18.87, 9.21, 19.663], [-18.887, 9.198, 17.968], [-17.431, 8.374, 17.376], [-20.309, 10.042, 20.966], [-20.305, 11.712, 22.227], [-20.312, 11.711, 23.958], [-18.865, 10.876, 24.455], [-20.319, 11.711, 19.678], [-20.333, 11.706, 17.991], [-18.89, 10.877, 17.381], [-14.535, 5.038, 20.943], [-14.535, 6.706, 22.213], [-14.534, 6.701, 23.945], [-13.09, 5.867, 24.458], [-14.537, 6.713, 19.663], [-14.524, 6.722, 17.972], [-13.064, 5.911, 17.427], [-15.979, 7.541, 20.942], [-15.979, 9.21, 22.209], [-15.979, 9.206, 23.942], [-14.536, 8.371, 24.454], [-15.976, 9.206, 19.653], [-15.968, 9.209, 17.962], [-14.498, 8.397, 17.4], [-17.421, 10.044, 20.938], [-17.423, 11.713, 22.206], [-17.424, 11.71, 23.939], [-15.98, 10.875, 24.449], [-17.419, 11.709, 19.64], [-17.416, 11.704, 17.944], [-15.94, 10.882, 17.385], [-18.865, 12.548, 20.939], [-18.867, 14.216, 22.209], [-18.869, 14.213, 23.942], [-17.425, 13.378, 24.447], [-18.867, 14.216, 19.642], [-18.874, 14.206, 17.944], [-17.4, 13.385, 17.375], [-11.639, 5.037, 20.966], [-11.647, 6.703, 22.235], [-11.643, 6.704, 23.964], [-10.194, 5.872, 24.47], [-11.622, 6.711, 19.69], [-11.618, 6.706, 18.0], [-10.185, 5.838, 17.435], [-13.085, 7.543, 20.955], [-13.094, 9.208, 22.228], [-13.09, 9.207, 23.959], [-11.642, 8.375, 24.468], [-13.072, 9.222, 19.677], [-13.07, 9.231, 17.984], [-11.633, 8.373, 17.419], [-14.532, 10.048, 20.947], [-14.54, 11.713, 22.222], [-14.535, 11.711, 23.952], [-13.089, 10.878, 24.464], [-14.526, 11.73, 19.672], [-14.521, 11.747, 17.98], [-13.08, 10.908, 17.42], [-15.979, 12.552, 20.943], [-15.984, 14.218, 22.217], [-15.98, 14.215, 23.948], [-14.536, 13.381, 24.46], [-15.981, 14.233, 19.669], [-15.968, 14.25, 17.981], [-14.519, 13.43, 17.435], [-8.743, 5.03, 20.978], [-8.738, 6.703, 22.238], [-8.745, 6.703, 23.966], [-7.297, 5.867, 24.462], [-8.756, 6.694, 19.706], [-8.761, 6.692, 18.028], [-7.334, 5.865, 17.407], [-10.192, 7.534, 20.987], [-10.187, 9.209, 22.244], [-10.192, 9.208, 23.971], [-8.743, 8.374, 24.468], [-10.201, 9.193, 19.719], [-10.195, 9.187, 18.045], [-8.775, 8.348, 17.446], [-11.64, 10.04, 20.986], [-11.637, 11.714, 22.242], [-11.639, 11.714, 23.97], [-10.19, 10.88, 24.47], [-11.64, 11.7, 19.717], [-11.628, 11.688, 18.04], [-10.207, 10.832, 17.465], [-13.086, 12.548, 20.977], [-13.088, 14.218, 22.24], [-13.087, 14.218, 23.968], [-11.637, 13.385, 24.47], [-13.074, 14.215, 19.706], [-13.064, 14.202, 18.023], [-11.64, 13.334, 17.458], [-5.661, 8.304, 14.95], [-3.809, 5.556, 14.978], [-1.89, 2.705, 15.096], [-0.057, -0.053, 15.129], [-8.345, 6.534, 15.01], [-6.431, 3.721, 14.955], [-4.583, 0.987, 14.944], [-11.22, 4.742, 15.079], [-9.28, 2.039, 15.022], [-7.362, -0.694, 15.013], [-3.313, 7.763, 13.506], [-11.548, 2.475, 13.538], [-9.674, -0.268, 13.52], [-10.717, 7.027, 13.52], [-6.074, 6.01, 13.501], [-4.172, 3.257, 13.508], [-2.294, 0.509, 13.502], [-8.854, 4.295, 13.533], [-6.963, 1.522, 13.503], [-5.072, -1.252, 13.496], [-11.134, 4.758, 11.854], [-9.254, 2.003, 11.854], [-7.374, -0.751, 11.854], [-8.386, 6.512, 11.854], [-3.759, 5.51, 11.854], [-1.88, 2.755, 11.854], [0.0, 0.0, 11.854], [-6.507, 3.757, 11.854], [-4.627, 1.002, 11.854], [-5.639, 8.265, 11.854], [-8.82, 4.258, 10.124], [-6.94, 1.503, 10.124], [-5.061, -1.252, 10.124], [-6.073, 6.011, 10.124], [-11.567, 2.504, 10.124], [-9.688, -0.25, 10.124], [-10.7, 7.012, 10.124], [-4.193, 3.256, 10.124], [-2.314, 0.501, 10.124], [-3.326, 7.764, 10.124], [-6.507, 3.757, 8.477], [-4.627, 1.002, 8.477], [-5.639, 8.265, 8.477], [-3.759, 5.51, 8.477], [-9.254, 2.003, 8.477], [-7.374, -0.751, 8.477], [-8.386, 6.512, 8.477], [-1.88, 2.755, 8.477], [0.0, 0.0, 8.477], [-11.134, 4.758, 8.477], [-4.193, 3.256, 7.0], [-2.314, 0.501, 7.0], [-3.326, 7.764, 7.0], [-11.567, 2.504, 7.0], [-6.94, 1.503, 7.0], [-7.953, 8.766, 7.0], [-6.073, 6.011, 7.0], [-9.688, -0.25, 7.0], [-10.7, 7.012, 7.0], [-8.82, 4.258, 7.0]]}, "structure_after_dft": {"cell_A": [[-2.892, 10.018, 0.0], [-10.121, -2.504, 0.0], [0.0, 0.0, 31.47]], "symbols": ["W", "N", "Si", "N", "N", "Si", "N", "W", "N", "Si", "N", "N", "Si", "N", "W", "N", "Si", "N", "N", "Si", "N", "W", "N", "Si", "N", "N", "Si", "N", "W", "N", "Si", "N", "N", "Si", "N", "W", "N", "Si", "N", "N", "Si", "N", "W", "N", "Si", "N", "N", "Si", "N", "W", "N", "Si", "N", "N", "Si", "N", "W", "N", "Si", "N", "N", "Si", "N", "W", "N", "Si", "N", "N", "Si", "N", "W", "N", "Si", "N", "N", "Si", "N", "W", "N", "Si", "N", "N", "Si", "N", "W", "N", "Si", "N", "N", "Si", "N", "W", "N", "Si", "N", "N", "Si", "N", "W", "N", "Si", "N", "N", "Si", "N", "Nb", "Nb", "Nb", "Nb", "Nb", "Nb", "Nb", "Nb", "Nb", "Nb", "Nb", "Nb", "Nb", "Nb", "Nb", "Nb", "Nb", "Nb", "Nb", "Nb", "Nb", "Nb", "Nb", "Nb", "Nb", "Nb", "Nb", "Nb", "Nb", "Nb", "Nb", "Nb", "Nb", "Nb", "Nb", "Nb", "Nb", "Nb", "Nb", "Nb", "Nb", "Nb", "Nb", "Nb", "Nb", "Nb", "Nb", "Nb", "Nb", "Nb", "Nb", "Nb", "Nb", "Nb", "Nb", "Nb", "Nb", "Nb", "Nb", "Nb"], "positions_A": [[-17.615, 6.112, 21.079], [-17.61, 7.781, 22.322], [-17.615, 7.78, 24.055], [-16.175, 6.943, 24.562], [-17.607, 7.774, 19.815], [-17.593, 7.745, 18.106], [-16.208, 6.9, 17.494], [-19.058, 8.616, 21.078], [-19.059, 10.288, 22.32], [-19.061, 10.286, 24.056], [-17.615, 9.452, 24.544], [-19.058, 10.282, 19.813], [-19.071, 10.264, 18.096], [-17.626, 9.416, 17.532], [-20.508, 11.121, 21.076], [-20.506, 12.79, 22.324], [-20.508, 12.792, 24.06], [-19.06, 11.957, 24.544], [-20.503, 12.791, 19.819], [-20.523, 12.785, 18.098], [-19.08, 11.933, 17.542], [-14.726, 6.144, 21.059], [-14.73, 7.782, 22.351], [-14.728, 7.78, 24.078], [-13.279, 6.942, 24.558], [-14.725, 7.787, 19.874], [-14.755, 7.82, 16.823], [-13.218, 6.958, 17.447], [-16.145, 8.604, 21.063], [-16.168, 10.29, 22.308], [-16.17, 10.286, 24.043], [-14.729, 9.455, 24.557], [-16.176, 10.287, 19.785], [-16.168, 10.28, 18.067], [-14.728, 9.546, 17.479], [-17.616, 11.12, 21.061], [-17.612, 12.791, 22.309], [-17.615, 12.791, 24.046], [-16.172, 11.956, 24.538], [-17.629, 12.786, 19.8], [-17.634, 12.807, 18.084], [-16.192, 11.988, 17.52], [-19.061, 13.627, 21.069], [-19.061, 15.296, 22.319], [-19.062, 15.296, 24.052], [-17.616, 14.458, 24.541], [-19.072, 15.298, 19.812], [-19.056, 15.305, 18.098], [-17.62, 14.469, 17.574], [-11.84, 6.116, 21.073], [-11.84, 7.78, 22.327], [-11.837, 7.781, 24.058], [-10.389, 6.947, 24.555], [-11.848, 7.784, 19.826], [-11.853, 7.784, 18.11], [-10.38, 6.956, 17.632], [-13.309, 8.604, 21.074], [-13.293, 10.29, 22.319], [-13.284, 10.286, 24.052], [-11.838, 9.453, 24.55], [-13.283, 10.282, 19.811], [-13.28, 10.271, 18.095], [-11.814, 9.454, 17.597], [-14.73, 11.124, 21.053], [-14.736, 12.792, 22.307], [-14.728, 12.791, 24.045], [-13.283, 11.958, 24.545], [-14.724, 12.796, 19.782], [-14.713, 12.799, 18.054], [-13.246, 11.96, 17.562], [-16.175, 13.632, 21.046], [-16.175, 15.295, 22.309], [-16.173, 15.295, 24.044], [-14.728, 14.459, 24.542], [-16.167, 15.318, 19.783], [-16.182, 15.349, 18.054], [-14.708, 14.477, 17.527], [-8.942, 6.112, 21.079], [-8.941, 7.78, 22.331], [-8.942, 7.782, 24.066], [-7.494, 6.946, 24.552], [-8.936, 7.784, 19.835], [-8.95, 7.785, 18.12], [-7.516, 6.935, 17.56], [-10.391, 8.616, 21.084], [-10.386, 10.288, 22.332], [-10.389, 10.286, 24.065], [-8.942, 9.452, 24.555], [-10.388, 10.287, 19.845], [-10.394, 10.29, 18.135], [-8.965, 9.455, 17.599], [-11.837, 11.118, 21.084], [-11.836, 12.793, 22.328], [-11.835, 12.792, 24.063], [-10.387, 11.959, 24.552], [-11.838, 12.788, 19.844], [-11.836, 12.801, 18.136], [-10.408, 11.957, 17.621], [-13.286, 13.626, 21.074], [-13.283, 15.294, 22.325], [-13.281, 15.296, 24.06], [-11.833, 14.462, 24.553], [-13.287, 15.294, 19.835], [-13.28, 15.312, 18.121], [-11.847, 14.462, 17.632], [-5.799, 8.795, 15.009], [-3.581, 5.218, 15.024], [-1.866, 2.264, 15.027], [-0.148, -0.2, 14.915], [-8.228, 6.623, 14.862], [-6.366, 3.943, 14.883], [-4.492, 1.239, 15.061], [-11.266, 4.639, 14.838], [-9.286, 1.942, 14.849], [-7.396, -0.772, 14.843], [-3.375, 7.684, 13.406], [-11.568, 2.452, 13.4], [-9.686, -0.282, 13.391], [-10.678, 6.982, 13.362], [-6.024, 6.06, 13.427], [-4.171, 3.254, 13.369], [-2.319, 0.487, 13.168], [-8.8, 4.262, 13.389], [-6.942, 1.524, 13.406], [-5.082, -1.194, 13.383], [-11.134, 4.758, 11.746], [-9.254, 2.003, 11.746], [-7.374, -0.751, 11.746], [-8.386, 6.512, 11.746], [-3.759, 5.51, 11.746], [-1.88, 2.755, 11.746], [0.0, 0.0, 11.746], [-6.507, 3.757, 11.746], [-4.627, 1.002, 11.746], [-5.639, 8.265, 11.746], [-8.82, 4.258, 10.021], [-6.94, 1.503, 10.021], [-5.061, -1.252, 10.021], [-6.073, 6.011, 10.021], [-11.567, 2.504, 10.021], [-9.688, -0.25, 10.021], [-10.7, 7.012, 10.021], [-4.193, 3.256, 10.021], [-2.314, 0.501, 10.021], [-3.326, 7.764, 10.021], [-6.507, 3.757, 8.396], [-4.627, 1.002, 8.396], [-5.639, 8.265, 8.396], [-3.759, 5.51, 8.396], [-9.254, 2.003, 8.396], [-7.374, -0.751, 8.396], [-8.386, 6.512, 8.396], [-1.88, 2.755, 8.396], [0.0, 0.0, 8.396], [-11.134, 4.758, 8.396], [-4.193, 3.256, 6.938], [-2.314, 0.501, 6.938], [-3.326, 7.764, 6.938], [-11.567, 2.504, 6.938], [-6.94, 1.503, 6.938], [-7.953, 8.766, 6.938], [-6.073, 6.011, 6.938], [-9.688, -0.25, 6.938], [-10.7, 7.012, 6.938], [-8.82, 4.258, 6.938]]}}], "notes_on_the_results": {"notes": ["in the first cell, the contact's top atoms have rearranged, by up to 0.56 Å over the learned potential's relaxation and DFT's, while the slab's underside was held flat, so the barriers and the step in the vacuum level include any change that this makes in the contact", "in the second cell, the contact's top atoms have rearranged, by up to 0.57 Å over the learned potential's relaxation and DFT's, while the slab's underside was held flat, so the barriers and the step in the vacuum level include any change that this makes in the contact", "a bond in the sheet has changed by over 10%, so the barriers only say where the free sheet's edges would lie"]}, "run_times": ["starting structure from the learned potential PET-MAD, 2 runs (155 to 165 atoms): 81 to 138 s each on 16 vCPUs (AMD EPYC, Intel Xeon).", "r²SCAN+rVV10 relaxation in our DFT code, 5 runs (155 to 165 atoms): 1,294 to 5,709 s each on 60 vCPUs (AMD EPYC, Intel Xeon).", "r²SCAN+rVV10 single point in our DFT code, 2 runs (155 to 165 atoms): 235 to 465 s each on 60 vCPUs (AMD EPYC, Intel Xeon).", "r²SCAN+rVV10 single points on the whole and its two parts in our DFT code, 2 runs (155 to 165 atoms): 235 to 287 s each on 60 vCPUs (AMD EPYC)."]}